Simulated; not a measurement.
{"formula": "Rb2TlCuF6", "space_group": "Fm-3m", "property": "band gap", "method": {"name": "HSE06, without phonons or spin–orbit coupling", "program": "dft", "known_error": "In our tests on 44 magnetic insulators of 3d metals, HSE06 missed the measured gap, mostly an edge of absorption, by 0.7 eV on average, and was usually too wide."}, "notes": ["Whether the gap is direct is judged in the zone of the magnetic cell, which is twice as large as the crystal's primitive cell and folds its bands.", "Spin–orbit coupling, which is left out, may narrow or close this gap.", "In our tests on 202 insulators with thallium, it took 0.15 eV off the gap in the median, and up to 1.0.", "HSE06 with spin–orbit coupling isn't set up here for magnets.", "The remaining notes are on the crystal's structure and ground state.", "Without a U, r²SCAN can turn an insulating oxide or halide with moments into a metal.", "r²SCAN can give a metal moments that are too large, or that the real one lacks, and can choose the wrong order."], "caution": "The crystal's structure or ground state is in some doubt; see the notes after the results.", "values": {"band_gap_eV": 0.77, "gap_type": "indirect", "least_direct_gap_eV": 0.91, "band_gap_with_spin_orbit_eV": null, "sizes_of_the_largest_moments_within_atomic_spheres_μB": {"Cu": 0.82, "Tl": 0.19}}, "structure": {"cell": {"a": 8.738}, "sites": [["Rb", "8c", 0.25, 0.25, 0.25], ["Tl", "4a", 0, 0, 0], ["Cu", "4b", 0.5, 0.5, 0.5], ["F", "24e", 0.2734, 0, 0]], "relaxed_in": "r²SCAN", "starting_structure": "a calculated one from the Materials Project"}, "ground_state": {"method": "r²SCAN", "program": "dft", "energy_above_hull_meV_per_atom": 55, "band_gap_eV": 0.0, "band_gap_with_spin_orbit_eV": 0.0, "magnetic_order": "antiferromagnetic"}, "notes_on_the_results": {"notes": ["The structure was relaxed as a metal's, since r²SCAN leaves it no gap.", "The remaining notes are on the crystal's structure and ground state.", "In its magnetic order, a distortion strains the crystal by up to 1.4% and shifts atoms by up to 0.07 Å, which is averaged out in the structure that is given."]}, "run_times": {"this_property": ["HSE06 single point with band energies, 2 runs (20 atoms, 75 k-points, spin-polarised): 54 s (bands at 14 k-points) and 76 s (bands at 5 k-points) on 16 vCPUs (Intel Xeon).", "HSE06 single point with band energies (20 atoms, 75 k-points, bands at 14 k-points, spin-polarised): 58 s on 32 vCPUs (Intel Xeon).", "PBEsol+U single point, 2 runs (20 atoms, 8 k-points, spin-polarised): 10 to 15 s each on 4 vCPUs (Intel Xeon).", "PBEsol+U search for the lowest filling of the orbitals (20 atoms, 8 k-points, spin-polarised, light settings): 1.9 min on 4 vCPUs (Intel Xeon).", "Together these used 75 vCPU-minutes."]}}